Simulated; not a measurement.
{"formula": "CuScW2O8", "space_group": "P-1", "property": "phonon spectrum", "method": {"name": "harmonic phonons by finite displacements in r²SCAN", "program": "The DFT code for the forces and phonopy 4.13 for the interpolation, with our own scripts for the force constants and sums", "known_error": "In our tests of r²SCAN on insulators without moments, the highest optical frequency at Γ, without any longitudinal shift, was typically 1.3% from the measured one (91 crystals) and the entropy at 298 K 1.2% (62), with nine in ten within about 6 and 4%, but one soft polar mode was 30% too low."}, "notes": ["The force constants are from frozen waves at 8 distinct wavevectors, on a superlattice that is at least 9 Å across.", "The LO–TO splitting is from Born charges and ε∞ found by perturbation theory with r²SCAN.", "The optical frequencies at Γ are without the shift of the longitudinal modes.", "The sums over the modes are given whether or not the crystal survives to each temperature, and leave out anharmonicity and thermal expansion.", "An instability between the calculated wavevectors could be missed, as could a weak one to a uniform strain.", "The Debye temperature is that of a Debye spectrum with the same mean frequency, and can lie far from the usual one, which rests on the sound waves.", "The dispersion's lines are in the reciprocal axes of the conventional cell, and run from Γ up to the wave that doubles the primitive cell. A point with * is interpolated, which is least sure for the lowest branches, and can make a real mode imaginary. At ζ = 0 the longitudinal modes have their shift for that direction. On a superlattice under 10 Å across, a low mode with * can be off by half or more, as one was in our test of HfVGe. Here the interpolation may well make the lowest modes too soft.", "Wavevectors q are in the reciprocal axes of the conventional cell.", "The values leave out spin–orbit coupling.", "The remaining notes are on the crystal's structure and ground state.", "r²SCAN binds monovalent Cu in oxides too weakly against divalent Cu and the metal, by about 0.1 eV for each Cu atom in our test against measurement. So it makes Cu₂O unstable against CuO and Cu, though the real one is stable.", "r²SCAN puts Cu's and Ag's filled d levels too high, so such a compound's gap is typically 0.8 to 1.5 eV too narrow, and can close."], "caution": "Some of these results are doubtful; see the notes after them.", "structure": {"cell": {"a": 4.983, "b": 5.815, "c": 5.874, "alpha": 69.3, "beta": 65.46, "gamma": 89.54}, "sites": [["Cu", "1a", 0, 0, 0], ["Sc", "1e", 0.5, 0.5, 0], ["W", "2i", 0.2581, 0.8197, 0.4863], ["O", "2i", 0.1678, 0.1767, 0.2967], ["O", "2i", 0.2521, 0.6954, 0.251], ["O", "2i", 0.2784, 0.5617, 0.7531], ["O", "2i", 0.343, 0.0324, 0.7026]], "relaxed_in": "r²SCAN", "starting_structure": "a calculated one from the Alexandria database"}, "values": {"has_imaginary_modes": null, "highest_frequency_cm-1": 924, "optical_frequencies_at_gamma_cm-1": [13, 91, 114, 138, 154, 164, 202, 230, 230, 235, 246, 255, 261, 268, 286, 307, 312, 344, 370, 390, 400, 406, 459, 486, 527, 554, 632, 770, 771, 780, 819, 872, 909], "highest_longitudinal_frequency_at_gamma_cm-1": 911, "frequencies_at_zone_boundary_cm-1": {"q = (1/2, 1/2, 1/2)": [11, 62, 80, 92, 108, 129, 140, 162, 166, 167, 212, 212, 233, 254, 258, 275, 302, 309, 325, 329, 357, 363, 384, 404, 461, 483, 498, 512, 581, 612, 756, 786, 817, 871, 874, 885], "q = (0, 0, 1/2)": [14, 70, 75, 81, 84, 113, 132, 148, 157, 190, 198, 245, 262, 269, 279, 284, 290, 303, 313, 324, 333, 350, 395, 416, 437, 466, 486, 529, 578, 623, 741, 751, 839, 873, 878, 913], "q = (0, 1/2, 1/2)": [14, 64, 71, 85, 106, 109, 150, 164, 174, 177, 211, 223, 232, 264, 267, 277, 286, 305, 322, 327, 348, 358, 383, 388, 423, 433, 478, 535, 607, 637, 737, 777, 837, 874, 874, 892], "q = (1/2, 0, 1/2)": [15, 70, 73, 91, 93, 122, 139, 165, 166, 196, 198, 227, 230, 249, 264, 280, 288, 292, 328, 331, 331, 340, 390, 421, 425, 470, 499, 522, 580, 634, 771, 773, 830, 871, 875, 891], "q = (0, 1/2, 0)": [16, 68, 77, 80, 95, 102, 116, 154, 172, 206, 217, 235, 250, 262, 266, 271, 272, 287, 328, 346, 350, 372, 378, 396, 445, 475, 514, 530, 591, 612, 769, 773, 822, 824, 901, 917], "q = (1/2, 1/2, 0)": [18, 69, 82, 87, 98, 112, 143, 190, 198, 202, 217, 222, 228, 252, 268, 276, 281, 295, 306, 329, 347, 354, 369, 404, 427, 447, 507, 517, 598, 654, 770, 779, 796, 824, 869, 922], "q = (1/2, 0, 0)": [19, 74, 75, 88, 112, 134, 138, 151, 162, 203, 205, 214, 222, 249, 269, 274, 305, 316, 326, 331, 339, 342, 398, 409, 429, 445, 515, 517, 608, 642, 769, 775, 787, 841, 879, 902]}, "dispersion_cm-1": {"(ζ, 0, 0)": {"ζ = 0": [0, 0, 0, 17, 92, 114, 142, 154, 164, 203, 230, 230, 244, 246, 261, 261, 275, 286, 312, 342, 348, 370, 390, 403, 433, 480, 486, 527, 631, 632, 771, 775, 797, 819, 874, 909], "ζ = 1/4*": [16, 46, 59, 85, 99, 115, 133, 154, 174, 187, 208, 221, 242, 256, 259, 274, 284, 299, 317, 336, 344, 358, 397, 417, 427, 454, 493, 528, 621, 640, 770, 775, 786, 835, 876, 907], "ζ = 1/2": [19, 74, 75, 88, 112, 134, 138, 151, 162, 203, 205, 214, 222, 249, 269, 274, 305, 316, 326, 331, 339, 342, 398, 409, 429, 445, 515, 517, 608, 642, 769, 775, 787, 841, 879, 902]}, "(0, ζ, 0)": {"ζ = 0": [0, 0, 0, 25, 91, 114, 149, 154, 164, 202, 230, 230, 246, 247, 261, 267, 268, 304, 312, 329, 350, 370, 390, 405, 437, 486, 492, 527, 588, 631, 771, 772, 819, 827, 908, 909], "ζ = 1/4*": [19, 38, 48, 66, 90, 109, 139, 155, 167, 210, 212, 236, 249, 254, 260, 264, 273, 299, 325, 338, 347, 372, 383, 401, 440, 481, 502, 529, 588, 624, 770, 773, 820, 826, 903, 915], "ζ = 1/2": [16, 68, 77, 80, 95, 102, 116, 154, 172, 206, 217, 235, 250, 262, 266, 271, 272, 287, 328, 346, 350, 372, 378, 396, 445, 475, 514, 530, 591, 612, 769, 773, 822, 824, 901, 917]}, "(0, 0, ζ)": {"ζ = 0": [0, 0, 0, 21, 92, 114, 138, 154, 164, 211, 230, 230, 246, 254, 261, 261, 285, 291, 310, 312, 370, 379, 390, 406, 429, 464, 486, 527, 568, 631, 771, 771, 819, 871, 883, 909], "ζ = 1/4*": [18, 43, 54, 90, 96, 100, 132, 146, 159, 188, 212, 241, 253, 262, 266, 282, 291, 298, 309, 318, 351, 362, 403, 407, 439, 456, 486, 529, 574, 627, 753, 763, 832, 875, 876, 912], "ζ = 1/2": [14, 70, 75, 81, 84, 113, 132, 148, 157, 190, 198, 245, 262, 269, 279, 284, 290, 303, 313, 324, 333, 350, 395, 416, 437, 466, 486, 529, 578, 623, 741, 751, 839, 873, 878, 913]}}, "density_of_states": {"bin_width_cm-1": 50, "percent_of_modes": [4, 9, 7, 8, 9, 11, 10, 7, 6, 4, 4, 2, 3, 0, 1, 5, 4, 5, 2]}, "mean_frequency_cm-1": 373, "mean_frequency_by_element_cm-1": {"Cu": 138, "Sc": 237, "W": 194, "O": 465}, "debye_temperature_of_the_mean_frequency_K": 716, "widest_gap_cm-1": 70, "branch_groups": [{"branches": 28, "range_cm-1": [0, 537], "kinetic_energy_percent": {"O": 59, "W": 20, "Sc": 11, "Cu": 10}}, {"branches": 2, "range_cm-1": [554, 666], "kinetic_energy_percent": {"O": 94}}, {"branches": 6, "range_cm-1": [736, 924], "kinetic_energy_percent": {"O": 94}}], "zero_point_energy_meV_per_atom": 69.4, "vibrational_free_energy_meV_per_atom": {"50 K": 69, "100 K": 66, "200 K": 55, "298 K": 37, "600 K": -56, "1000 K": -233}, "vibrational_entropy_J_per_K_mol_atoms": {"50 K": 2.8, "100 K": 6.8, "200 K": 14.8, "298 K": 21.5, "600 K": 36.2, "1000 K": 48.3}, "isochoric_heat_capacity_J_per_K_mol_atoms": {"50 K": 3.6, "100 K": 8.3, "200 K": 15.0, "298 K": 18.6, "600 K": 22.8, "1000 K": 24.1}, "isochoric_specific_heat_at_298_K_J_per_g_K": 0.37, "mean_on_site_force_constant_N_per_m": {"Cu": 160, "Sc": 175, "W": 754, "O": 258}, "rms_displacement_along_one_axis_at_298_K_Å": null, "rms_displacement_along_one_axis_at_0_K_Å": null, "rms_displacement_by_axis_at_298_K_Å": null}, "ground_state": {"method": "r²SCAN", "program": "dft", "energy_above_hull_meV_per_atom": 28, "magnetic_order": "none"}, "notes_on_the_results": {"notes": ["No mode is imaginary at the wavevectors that were calculated. Between them the interpolation dips to 9i cm⁻¹ in a few modes, which is probably its own error. Calculated directly at q = (0, 1/2, 1/4), where it gave 5i, the lowest mode is 11 cm⁻¹.", "The zone's boundary is listed only where a wave doubles the cell. The softest mode there has 98% of its kinetic energy on Cu. Cu moves furthest.", "The displacements are unsettled and may be far off, and the sums at 50 to 200 K are less sure than the rest, since they rest on the longest waves, which the interpolation makes too soft.", "A mode at Γ or on the zone's boundary is too soft, beside the calculation's noise, to be sure of its frequency or that it's real.", "The remaining notes are on the crystal's structure and ground state.", "Another structure of this formula, one from the Materials Project in space group C2/c, lies 26 meV per atom below the crystal."]}, "run_times": {"this_property": ["r²SCAN single point, 197 runs: from 8 s (12 atoms, 192 k-points) to 67 s (48 atoms, 48 k-points) on 16 vCPUs (AMD EPYC), summing to 73 min.", "r²SCAN single point (12 atoms, 192 k-points): 52 s on 4 vCPUs (AMD EPYC).", "r²SCAN DFPT permittivity and Born charges with their ground state (12 atoms, 180 k-points, further k-points of its own for the field's response): 35 s on 16 vCPUs (AMD EPYC).", "phonopy, phonon spectrum and thermal properties from given force constants (12 atoms): 7 s on 4 vCPUs (AMD EPYC).", "phonopy, phonon density of states from given force constants (12 atoms): 4 s on 4 vCPUs (AMD EPYC).", "phonopy, phonon dispersion from given force constants (12 atoms): 2 s on 4 vCPUs (AMD EPYC).", "Together these used 20 vCPU-hours."]}}